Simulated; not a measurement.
{"formula": "MnInSn2S5", "space_group": "P2_1", "property": "electric field gradients and quadrupole couplings", "method": {"name": "r²SCAN+rVV10", "program": "dft", "known_error": "In our tests on 74 crystals, none a known magnet or with a U, 83 quadrupole couplings lay typically 10% from the measured ones, but small ones can be far off, and in four salts with nearly degenerate d orbitals Fe's Mössbauer splittings were mostly 1.6 to 3 times too large."}, "notes": ["The gradients are for atoms at rest. Vzz is the tensor's principal value of largest size. A coupling is the size of eQVzz/h, for the isotope's tabulated quadrupole moment Q (Stone, IAEA, INDC(NDS)-0833, 2021). A site's number counts its element's sites in the structure's order.", "Spin–orbit coupling is left out, which can move the gradients at and beside In and Sn. In our tests it moved some heavy elements' by next to nothing, and Bi's in Bi₂Se₃ by over half.", "The gradients are those of the magnetic state, whose order, uneven filling of the orbitals or slight distortion can give a site a gradient or an asymmetry that the structure's symmetry forbids. Where it makes a site's atoms differ, the largest is given. An NQR line leaves out the hyperfine field of that order, which would split it.", "The remaining notes are on the crystal's structure and ground state.", "Without a U, the gap in r²SCAN+rVV10 of a compound with moments on an open d shell can be several times too narrow.", "r²SCAN+rVV10 can choose the wrong magnetic order, or give one to a crystal that really has none."], "caution": "Some of these results are doubtful; see the notes after them.", "structure": {"cell": {"a": 3.763, "b": 13.589, "c": 8.516, "beta": 96.21}, "sites": [["Mn", "2a", 0.201, 0, 0.3165], ["In", "2a", 0.3214, 0.3311, 0.8965], ["Sn", "2a", 0.0934, 0.668, 0.8284], ["Sn", "2a", 0.1866, 0.5224, 0.3141], ["S", "2a", 0.1755, 0.6956, 0.1278], ["S", "2a", 0.1793, 0.9589, 0.0509], ["S", "2a", 0.2733, 0.1103, 0.5274], ["S", "2a", 0.2946, 0.4037, 0.6096], ["S", "2a", 0.4183, 0.2895, 0.2078]], "relaxed_in": "r²SCAN+rVV10", "starting_structure": "a calculated one from the Alexandria database"}, "values": {"sites": {"Mn": {"Vzz_1e21_V_per_m2": 1.9, "asymmetry": 0.36, "isotope": "55Mn", "quadrupole_coupling_size_MHz": 15.2, "highest_NQR_line_MHz": 4.45}, "In": {"Vzz_1e21_V_per_m2": -4.44, "asymmetry": 0.58, "Vzz_axis": "towards a neighbouring S", "isotope": "115In", "quadrupole_coupling_size_MHz": 82.9, "highest_NQR_line_MHz": 13.4}, "Sn1": {"Vzz_1e21_V_per_m2": -19.7, "asymmetry": 0.41}, "Sn2": {"Vzz_1e21_V_per_m2": 15.8, "asymmetry": 0.81}, "S1": {"Vzz_1e21_V_per_m2": 3.43, "asymmetry": 0.92, "isotope": "33S", "quadrupole_coupling_size_MHz": 5.76, "highest_NQR_line_MHz": 3.26}, "S2": {"Vzz_1e21_V_per_m2": 2.97, "asymmetry": 0.69, "isotope": "33S", "quadrupole_coupling_size_MHz": 4.99, "highest_NQR_line_MHz": 2.68}, "S3": {"Vzz_1e21_V_per_m2": -3.92, "asymmetry": 0.34, "isotope": "33S", "quadrupole_coupling_size_MHz": 6.58, "highest_NQR_line_MHz": 3.35}, "S4": {"Vzz_1e21_V_per_m2": -4.34, "asymmetry": 0.71, "isotope": "33S", "quadrupole_coupling_size_MHz": 7.28, "highest_NQR_line_MHz": 3.93}, "S5": {"Vzz_1e21_V_per_m2": -7.91, "asymmetry": 0.44, "isotope": "33S", "quadrupole_coupling_size_MHz": 13.3, "highest_NQR_line_MHz": 6.85}}}, "ground_state": {"method": "r²SCAN+rVV10", "program": "dft", "energy_above_hull_meV_per_atom": 111, "magnetic_order": "antiferromagnetic"}, "notes_on_the_results": {"notes": ["By Löwdin's projections, In's p orbital along the axis of Vzz holds 0.53 electrons, and the two across it 0.52 each on average. These counts move charge from anions to cations, so they compare only between sites with like neighbours, and to about 0.03 electron. In our tests an imbalance of under 0.2 electron followed the gradient poorly.", "Where the asymmetry is near 1, Vzz's sign and axis say little.", "The remaining notes are on the crystal's structure and ground state.", "The crystal's relaxation began in space group Cmc2_1 with 18 atoms in the primitive cell, and didn't keep that symmetry.", "Against the structure on which the magnetic orders were first compared, the lowest one's relaxation strains the crystal by up to 6.0% and shifts atoms by up to 0.90 Å."]}, "run_times": {"this_property": ["r²SCAN+rVV10 single point with electric field gradients (36 atoms, 120 k-points, spin-polarised): 5.0 min on 16 vCPUs (AMD EPYC).", "r²SCAN+rVV10 single point (36 atoms, 120 k-points, spin-polarised): 8.7 min on 16 vCPUs (AMD EPYC).", "Together these used 3.6 vCPU-hours."]}}